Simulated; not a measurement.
{"title": "HF turning OH into H₂O, on hydroxylated bixbyite In₂O₃(111), with 3.4 bridging OH per nm²", "sort": "an anion's removal by an acid", "process": "chemical etching, by neutral molecules or atoms in a vacuum, with no ions, light or solvent", "equation": "*In + *OH + HF(g) → *In–F + H₂O(g)", "notation": "A star marks an atom that is bound to the rest of the solid, a dot a dangling bond, and (g) one molecule or atom in the gas.", "surface": "hydroxylated bixbyite In₂O₃(111), with 3.4 bridging OH per nm².", "molecules": ["HF, hydrogen fluoride"], "series": [{"series": "A molecule parts over two of the surface's atoms (the proton's relay: none; the surface: hydroxylated bixbyite In₂O₃(111), with 3.4 bridging OH per nm²; the atoms to which its halves are drawn: In and OH)", "what_changes": "the etchant", "here": "HF"}, {"series": "A molecule parts over two of the surface's atoms (the etchant: HF; the surface: hydroxylated bixbyite In₂O₃(111), with 3.4 bridging OH per nm²; the atoms to which its halves are drawn: In and OH)", "what_changes": "the proton's relay", "here": "none"}, {"series": "A molecule parts over two of the surface's atoms (the etchant: HF; the proton's relay: none; the atoms to which its halves are drawn: a cation and OH)", "what_changes": "the surface and its site", "here": "hydroxylated bixbyite In₂O₃(111), with 3.4 bridging OH per nm²; In and OH"}], "method": {"slab": "The slab was cut from the bulk crystal, with 3 trilayers, of which the lowest is held. Water was split on it, at places that were sought with the learned potential PET-MAD and ranked in r²SCAN+rVV10. Its back has the same ending, which is held too. For this record DFT relaxed all but the 49 held atoms of the slab's 138 (In₄₈H₁₂O₇₈), in a periodic cell of 14.32 by 14.32 Å at 120° (1.78 nm²) that is 25 Å high. The cell's sides and the held atoms' places were set beforehand, with our DFT code, another plane-wave PAW code.", "dft": "Plane-wave PAW DFT in VASP 6.6.1, with a cutoff of 500 eV, the Γ point alone, Gaussian smearing of 0.01 eV and a dipole correction. Each gas is one molecule in a box, at the same cutoff. The PAW datasets are VASP's F_GW_new, H_GW, In_d and O_GW_new, whose projectors are applied in real space on slabs. Structures were converged on r²SCAN+rVV10's own forces, to 0.03 eV/Å unless a doubt says otherwise, by our optimiser, in which a learned potential only chooses the next point. Each energy is then a single point from a fresh start, with its total moment held at a whole number. Where a closed shell on a slab had orbitals that polarise easily, or a narrow gap, a start with opposed moments was tried too, and a triplet if that won, if the gap was narrow or, in r²SCAN+rVV10, if one atom had filled and empty levels close together. A molecule with a small gap was tried at other total moments. Other methods began from r²SCAN+rVV10's moments, and on a slab kept an open shell's total. The lowest state is given, and that search can miss a lower one. The values in HSE06-D3(BJ), rev-vdW-DF2 and RPBE are such single points on r²SCAN+rVV10's structures, and not those methods' own minima or saddles. RPBE has no dispersion term, so can put a state that dispersion binds, as it does a large adsorbed molecule, far too high. Short launches in RPBE start each run, seed its spins, and print the charges of r²SCAN+rVV10's orbitals, which they then hold still. Their energies and forces, of which VASP can warn, aren't used. HSE06's exact exchange is on VASP's coarser grid (PRECFOCK = Fast), which by an estimate puts about 1% of such cases off by 0.02 to 0.05 eV, or over 10% of a small value.", "search": "Paths were searched with the potential PET-MAD (PET-MAD-S 1.6, learned from r²SCAN without spin), with D3(BJ) added. From 10 choices of reacting atoms it relaxed 155 poses with the bonds half made, tried to climb from 11 of them to saddles, and drove the bonds from 16 other starts, and found 5 paths, repeats included. The choices were of these sorts: over two bonded atoms; over two atoms that aren't bonded. One of the lowest paths was then tried in DFT. A lower path, or another reaction altogether, may exist. Any barrier between the gas and the path's start wasn't searched for in DFT. Beside those counts, a second search from 31 new starts, with another learned potential, offered DFT two further paths. The lowest product was also sought by a second search, from new starts. DFT also relaxed an adsorbed form that an earlier search had met on this surface, for this step or another. That gave the adsorbed complex.", "zero_point_terms": "They are harmonic, from the vibrations of 20 atoms at and around the reacting bonds, with all the others held. DFT's are from central differences of 0.03 Å, which soften the turning of an X–H, so that a free H₂'s or HF's reads up to about 200i cm⁻¹. "}, "known_errors": ["This sort of step hasn't been checked against measurements. Where 17 saddles from the same search were set against experiments, mostly for small molecules on silicon and metals, r²SCAN+rVV10's energy from the gas was off by 0.38 eV on average (70% of their mean size), and too low in 16. These checks, and any counts of repeated searches, are from calculations in our DFT code, another code. The quickest 26 of 28 steps that were searched afresh in both codes had the same sort of outcome, though in one a search found only a part of the path. Their r²SCAN+rVV10 barriers and other energies differed by a mean 0.018 eV (under 2%), and by at most 0.05 eV but for two reaction energies (0.13 and 0.28 eV), whose searches probably found different products. The other 2 weren't compared.", "In a random 44 steps with a whole barrier, a harder search from another seed moved that by a mean 0.04 eV (3%), and lowered no highest saddle by over 0.05 eV, but in two it found only a barrier 0.3 or 0.5 eV (5 or 48%) higher. Of eight with a partial or stray path, it lowered one by 1.05 eV (75% of those barriers' mean). Of 11 with no barrier, it gave a saddle in one. ", "Energies are electronic ones, extrapolated to no smearing, with no zero-point, thermal or entropy terms and no spin–orbit coupling. They hold for this slab and coverage, and the slab's size wasn't varied for this case."], "reacting_bonds": {"mechanism_searched": "The molecule's F goes to In. Its H goes to OH, which leaves as H₂O.", "site_and_mechanism": "over two atoms that aren't bonded", "bonds_to_form": ["In102–F139", "O131–H140"], "bonds_to_break": ["F139–H140"], "bonds_free_to_break_or_stay": ["O131–In111", "O131–In116"]}, "outcome": "No barrier was found along this path. DFT followed it downhill to the reacted state. It starts 0.17 eV below the reactants apart, with the gas's nearest atom 2.6 Å from one of the surface's. The gas can also stay whole, as the adsorbed complex, and the barrier from that is unknown. The step's largest rise is from the path's end to the products apart. Once what leaves is taken away, F139 moves by 2.3 Å and bonds to In116 and In111. No path with both motions was calculated, and one may rise higher.", "values": [{"quantity": "barrier from the path's start to its end", "definition": "No saddle was found, in r²SCAN+rVV10. The other methods didn't test that.", "eV": {"r²SCAN+rVV10": 0.0}}, {"quantity": "largest rise", "definition": "Each method's own largest rise from one state to a later one, between the reactants and the products, among the states that it calculated. In r²SCAN+rVV10 it's from the path's end to the products apart.", "eV": {"r²SCAN+rVV10": 0.92, "HSE06-D3(BJ)": 0.86, "rev-vdW-DF2": 0.77, "RPBE": 0.28}, "agreement": "The slab's 3 methods with dispersion span 0.15 eV, or 16% of r²SCAN+rVV10's value.", "zero_point_term_to_add_eV": {"r²SCAN+rVV10": -0.07}}, {"quantity": "adsorption energy", "definition": "The energy of the adsorbed complex less that of the reactants apart. It's negative where the gas binds, before it reacts. Only places near the reacting sites were searched.", "eV": {"r²SCAN+rVV10": -1.05, "HSE06-D3(BJ)": -0.97, "rev-vdW-DF2": -0.96, "RPBE": -0.63}, "agreement": "The slab's 3 methods with dispersion agree on the sign, and span 0.09 eV, or 9% of r²SCAN+rVV10's value. RPBE, without dispersion, has the same sign as r²SCAN+rVV10.", "zero_point_term_to_add_eV": {"r²SCAN+rVV10": 0.04}}, {"quantity": "reaction energy", "definition": "The energy of the products apart less that of the reactants apart. It's negative where the step releases energy. The surface after was relaxed from this path's end, and may not be in its lowest form.", "eV": {"r²SCAN+rVV10": -0.41, "HSE06-D3(BJ)": -0.38, "rev-vdW-DF2": -0.38, "RPBE": -0.48}, "agreement": "The slab's 3 methods with dispersion agree on the sign, and span 0.03 eV, or 7% of r²SCAN+rVV10's value. RPBE, without dispersion, has the same sign as r²SCAN+rVV10.", "zero_point_term_to_add_eV": {"r²SCAN+rVV10": 0.02}}, {"quantity": "reaction energy before anything leaves", "definition": "The energy of the path's end less that of the reactants apart.", "eV": {"r²SCAN+rVV10": -1.33, "HSE06-D3(BJ)": -1.24, "rev-vdW-DF2": -1.15, "RPBE": -0.76}, "agreement": "The slab's 3 methods with dispersion agree on the sign, and span 0.18 eV, or 14% of r²SCAN+rVV10's value. RPBE, without dispersion, has the same sign as r²SCAN+rVV10.", "zero_point_term_to_add_eV": {"r²SCAN+rVV10": 0.09}}, {"quantity": "desorption energy of what leaves", "definition": "The energy of the products apart less that of the path's end. It includes the surface's relaxation afterwards, and no barrier to it was searched for.", "eV": {"r²SCAN+rVV10": 0.92, "HSE06-D3(BJ)": 0.86, "rev-vdW-DF2": 0.77, "RPBE": 0.28}, "agreement": "The slab's 3 methods with dispersion agree on the sign, and span 0.15 eV, or 16% of r²SCAN+rVV10's value. RPBE, without dispersion, has the same sign as r²SCAN+rVV10.", "zero_point_term_to_add_eV": {"r²SCAN+rVV10": -0.07}}], "states": {"about": "All of these are r²SCAN+rVV10's, unless a key names another method. An atom's number is its place in the cell, and a bonded neighbour is any atom within about 1.3 times the sum of the covalent radii, which at a saddle can be a mere contact. Energies count from the surface before the step, with any arriving gas far away. Stiff vibrations are the harmonic ones above 1300 cm⁻¹, of the atoms around the reacting bonds alone. A slab's gap and edges are those of the whole thin slab at its k-points, surface states and underside included, so they aren't the material's own. Where a molecule has no bound empty level, its LUMO is a state of its box. The dipole is the whole cell's, and is positive where its positive end is on top. Bader's charges are from VASP's smooth valence density, in basins that critic2 found, and in tests lay up to 0.23 e from those of our DFT code (about 6% of Si's, and 10% of H's). ", "in_order": [{"state": "the surface before the step", "is": "a minimum", "lengths_Å": {"O131–In111": 2.3, "O131–In116": 2.25}, "stiff_vibrations_per_cm": [3790, 3809], "bonded_neighbours_Å": {"In102": "O100 2.07, O118 2.10, O78 2.20, O99 2.21, O98 2.23", "In111": "O120 2.16, O93 2.17, O123 2.21, O86 2.25, O100 2.27, O131 2.30", "In116": "O93 2.09, O98 2.15, O125 2.17, O131 2.25, O90 2.28, O129 2.31", "O131": "H136 0.96, In116 2.25, In111 2.30"}, "bader_charges_e": {"In102": 1.87, "In111": 1.94, "In116": 1.95, "O131": -1.32}, "gap_eV": {"r²SCAN+rVV10": 1.73, "HSE06-D3(BJ)": 2.7}, "band_edges_from_the_vacuum_eV": {"r²SCAN+rVV10": {"highest_filled": -5.78, "lowest_empty": -4.04}, "HSE06-D3(BJ)": {"highest_filled": -6.47, "lowest_empty": -3.77}}, "dipole_e_Å": -0.02}, {"state": "the arriving gas", "is": "a molecule of HF", "lengths_Å": {"F139–H140": 0.92}, "stiff_vibrations_per_cm": [4055], "bonded_neighbours_Å": {"F139": "H140 0.92", "H140": "F139 0.92"}, "bader_charges_e": {"F139": -0.77, "H140": 0.77}, "homo_lumo_gap_eV": {"r²SCAN+rVV10": 9.72, "HSE06-D3(BJ)": 10.73}}, {"state": "the adsorbed complex", "is": "a minimum off the path, the lowest that was found with the gas whole, which may lie at another site", "energy_eV": -1.05, "lengths_Å": {"F139–H140": 1.06, "H140–O125": 1.33, "H140–In105": 2.69}, "stiff_vibrations_per_cm": [1661, 3770, 3808], "bonded_neighbours_Å": {"In105": "O119 2.13, O81 2.19, O125 2.19, O96 2.23, O90 2.25, O128 2.35", "O125": "In112 2.18, In105 2.19, In116 2.24", "F139": "H140 1.06", "H140": "F139 1.06"}, "bader_charges_e": {"In105": 1.92, "O125": -1.26, "F139": -0.81, "H140": 0.71, "sum over the atoms from the gas": -0.11}, "gap_eV": {"r²SCAN+rVV10": 1.74, "HSE06-D3(BJ)": 2.71}, "dipole_e_Å": -0.42}, {"state": "the path's start", "is": "no minimum, but the point from which DFT's free relaxation began, as the potential's search placed it", "energy_eV": -0.17, "lengths_Å": {"In102–F139": 4.97, "O131–H140": 2.61, "F139–H140": 0.93, "O131–In111": 2.34, "O131–In116": 2.3}}, {"state": "the path's end", "is": "a minimum", "energy_eV": -1.33, "lengths_Å": {"In102–F139": 2.13, "O131–H140": 1.08, "F139–H140": 1.31, "O131–In111": 2.53, "O131–In116": 2.5}, "stiff_vibrations_per_cm": [1615, 1985, 3790, 3793], "bonded_neighbours_Å": {"In102": "O118 2.13, O100 2.14, O99 2.20, O98 2.27, O78 2.28, F139 2.13", "In111": "O120 2.13, O93 2.16, O123 2.18, O86 2.19, O100 2.24, O131 2.53", "In116": "O93 2.09, O98 2.12, O125 2.16, O90 2.21, O129 2.29, O131 2.50", "O131": "H136 0.96, H140 1.08, In116 2.50, In111 2.53", "F139": "In102 2.13", "H140": "O131 1.08"}, "bader_charges_e": {"In102": 1.96, "In111": 1.93, "In116": 1.93, "O131": -1.33, "F139": -0.78, "H140": 0.7}, "gap_eV": {"r²SCAN+rVV10": 1.72, "HSE06-D3(BJ)": 2.68}, "dipole_e_Å": -0.09}, {"state": "the surface after the step", "is": "a minimum", "lengths_Å": {"In102–F139": 3.32}, "stiff_vibrations_per_cm": [3786], "bonded_neighbours_Å": {"In102": "O100 2.07, O118 2.09, O99 2.20, O78 2.20, O98 2.23", "In111": "O120 2.15, O93 2.16, O123 2.20, O86 2.25, O100 2.26, F139 2.30", "In116": "O93 2.09, O98 2.15, O125 2.17, O90 2.27, O129 2.30, F139 2.22", "F139": "In116 2.22, In111 2.30"}, "bader_charges_e": {"In102": 1.88, "In111": 1.96, "In116": 1.97, "F139": -0.79}, "gap_eV": {"r²SCAN+rVV10": 1.73, "HSE06-D3(BJ)": 2.7}, "band_edges_from_the_vacuum_eV": {"r²SCAN+rVV10": {"highest_filled": -6.02, "lowest_empty": -4.28}, "HSE06-D3(BJ)": {"highest_filled": -6.7, "lowest_empty": -4.0}}, "dipole_e_Å": -0.26, "other_bonds_since_the_reactants": "In111–F139 and In116–F139 formed"}, {"state": "the leaving gas", "is": "a molecule of H₂O", "lengths_Å": {"O131–H140": 0.96}, "stiff_vibrations_per_cm": [1638, 3783, 3886], "bonded_neighbours_Å": {"O131": "H140 0.96, H136 0.96", "H140": "O131 0.96"}, "bader_charges_e": {"O131": -1.23, "H140": 0.61}, "homo_lumo_gap_eV": {"r²SCAN+rVV10": 7.2, "HSE06-D3(BJ)": 7.96}}]}, "structures": {"about": "Positions in Å of the reacting groups and the atoms that hold them, with the vacuum along +z. The minima and saddles are r²SCAN+rVV10's. The slab is periodic in its plane, so two bonded atoms may be printed a cell apart.", "the path's start": "O78 -1.60 9.52 11.79; O86 -3.48 5.93 12.16; O90 -7.13 10.47 13.34; O93 -5.29 7.48 13.50; O98 -3.87 10.19 13.53; O99 0.38 10.21 13.82; O100 -1.88 7.63 13.87; In102 -1.74 9.69 13.97; In111 -3.67 6.34 14.37; In116 -5.56 9.29 14.52; O118 -1.78 11.61 14.81; O120 -2.00 5.05 14.82; O123 -5.37 5.05 14.94; O125 -7.40 8.29 15.10; O129 -5.49 11.40 15.45; O131 -4.16 8.07 15.88; H136 -4.68 7.70 16.60; F139 -2.24 8.61 18.79; H140 -2.68 8.46 17.99", "the path's end": "O78 -1.61 9.54 11.83; O86 -3.50 5.91 12.10; O90 -7.17 10.50 13.31; O93 -5.25 7.49 13.53; O98 -3.88 10.20 13.56; O99 0.37 10.22 13.84; O100 -1.93 7.57 13.76; In102 -1.74 9.68 14.10; In111 -3.65 6.24 14.26; In116 -5.63 9.35 14.40; O118 -1.77 11.72 14.72; O120 -2.00 5.02 14.82; O123 -5.36 5.05 14.94; O125 -7.40 8.31 15.06; O129 -5.54 11.39 15.44; O131 -4.19 8.04 15.96; H136 -4.53 7.73 16.81; F139 -2.08 9.13 16.14; H140 -3.24 8.52 16.13"}, "run_times": ["search for the step's paths with the learned potential PET-MAD and D3(BJ) (140 atoms): 2,972 s on 16 vCPUs (Intel Xeon).", "starts for a second search with the learned potential PET-MAD and D3(BJ) (140 atoms): 422 s on 8 vCPUs (AMD EPYC).", "searches for saddles and their ends with a learned potential, and not DFT (140 atoms): 95 s on one shared H100.", "single points on a second search's paths with the learned potential PET-MAD and D3(BJ) (140 atoms): 214 s on 4 vCPUs (AMD EPYC).", "r²SCAN+rVV10 relaxation in VASP, with the learned potential PET-MAD choosing the steps, 12 runs (137 to 140 atoms): 813 to 3,169 s each on 32 vCPUs (AMD EPYC, Intel Xeon).", "r²SCAN+rVV10 single point in VASP, after a rough start in RPBE, 14 runs (137 to 140 atoms): 461 to 976 s each on 32 vCPUs (AMD EPYC, Intel Xeon).", "r²SCAN+rVV10 relaxation of a molecule in VASP, with the learned potential PET-MAD choosing the steps, 2 runs (2 to 3 atoms): 93 to 112 s each on 8 vCPUs (AMD EPYC).", "r²SCAN+rVV10 single point of a molecule in VASP, after a rough start in RPBE, 2 runs (2 to 3 atoms): 94 to 116 s each on 8 vCPUs (AMD EPYC).", "r²SCAN+rVV10 search for saddles and their ends in VASP, with the learned potential PET-MAD choosing the steps (140 atoms): 3,000 s on 32 vCPUs (AMD EPYC).", "search for the lowest product with the learned potential PET-MAD and D3(BJ) (140 atoms): 331 s on 16 vCPUs (Intel Xeon).", "first guesses at the step's saddles with the learned potential PET-MAD and D3(BJ) (140 atoms): 345 s on 16 vCPUs (AMD EPYC).", "relaxations with a learned potential, and not DFT (137 atoms): 29 s on one shared H100.", "checks of the proposed structures with the learned potential PET-MAD and D3(BJ) (140 atoms): 27 s on 8 vCPUs (AMD EPYC).", "relaxations with the learned potential PET-MAD and D3(BJ) (137 atoms): 39 s on 8 vCPUs (AMD EPYC).", "rev-vdW-DF2 single point in VASP, after a rough start in RPBE, 5 runs (137 to 140 atoms): 455 to 725 s each on 16 vCPUs (AMD EPYC, Intel Xeon).", "RPBE single point in VASP, after a rough start in RPBE, 5 runs (137 to 140 atoms): 389 to 594 s each on 16 vCPUs (AMD EPYC).", "HSE06-D3(BJ) single point in VASP, after a rough start in RPBE, 5 runs (137 to 140 atoms): 1,623 to 2,134 s each on 32 vCPUs (AMD EPYC, Intel Xeon).", "rev-vdW-DF2 single point of a molecule in VASP, after a rough start in RPBE, 2 runs (2 to 3 atoms): 34 to 36 s each on 8 vCPUs (AMD EPYC).", "RPBE single point of a molecule in VASP, after a rough start in RPBE, 2 runs (2 to 3 atoms): 20 s each on 8 vCPUs (AMD EPYC).", "HSE06-D3(BJ) single point of a molecule in VASP, after a rough start in RPBE, 2 runs (2 to 3 atoms): 28 to 30 s each on 8 vCPUs (AMD EPYC).", "r²SCAN+rVV10 force constants by finite differences in VASP, 4 runs (137 to 140 atoms): 18,019 to 26,319 s each on 32 vCPUs (AMD EPYC, Intel Xeon).", "r²SCAN+rVV10 force constants by finite differences in VASP, 2 runs (2 to 3 atoms): 263 to 422 s each on 8 vCPUs (AMD EPYC)."]}